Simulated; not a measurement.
{"formula": "Ba2CoInO5", "space_group": "P2_1", "property": "lattice thermal conductivity", "of": {"temperature_K": 300}, "method": {"name": "the phonons' Boltzmann equation with three-phonon, four-phonon and isotope scattering but none by spins, and wave-like tunnelling between branches, on forces from r²SCAN+U", "program": "The DFT code, phono3py 4.13 and FourPhonon 1.3, with our own scripts for the force constants", "known_error": "In our test of r²SCAN near 300 K on 44 crystals that are bonded in three dimensions, it lay typically 13% above single crystals' measured values and 50% above polycrystals', and one in ten was off by a factor of 2. None of those was a metal or a magnet, or held hydrogen."}, "notes": ["The crystal is taken as perfectly ordered, and any mixing of its elements on one kind of site, as in a solid solution, would usually lower the conductivity, and greatly if their masses differ widely.", "The conductivity is a mean over directions, for the perfect lattice as it is at 0 K, whether or not that survives to this temperature.", "The force constants were fitted to the forces in 70 randomly displaced supercells, with Born charges found by perturbation theory with PBEsol+U, on the crystal as relaxed in that, with a U of 3.32 eV on Co.", "The forces are those of the antiferromagnetic state that was calculated, at 0 K. Heat that the spins carry is left out, and so is their scattering of phonons. That scattering would lower the lattice's part, above all where the spins are disordered. In our test at 300 K, MnF₂, MnO and MnTe, and NiO and Fe₂O₃ with a U, came out at 0.7 to 1.4 times their measured conductivities, but Cr₂O₃ at 3.4 times.", "The strongest bonds set the cubic forces' share, which says little of a loosely held atom.", "The carriers' medians are weighted by the heat that each mode carries, and that of the free path needn't be the product of the other two. These medians follow whichever modes still carry the heat, so more scattering can raise them.", "The carriers' speed along a direction is only its part that way, and the figures that name no direction are of the mean.", "Branches are counted from the lowest at each wavevector.", "The phonons' mesh has 455 wavevectors, and a listed mode's share of the heat is that of all its equivalent wavevectors together. The modes nearest Γ also stand for the longer waves that the mesh misses, so their shares, and those of the lowest frequencies, depend on the mesh.", "Tunnelling between branches is in the conductivity, and is left out of the shares of the heat and of the medians.", "An element's sites are numbered in the order in which the structure lists them.", "The heat capacity and the diffusivity too are the vibrations' alone.", "Wavevectors q are in the reciprocal axes of the conventional cell.", "The remaining notes are on the crystal's structure and ground state.", "In our tests on oxides, the gap in r²SCAN with a U missed measured ones by 0.5 eV on average, and was about as often too wide as too narrow.", "r²SCAN+U can choose the wrong magnetic order, or give one to a crystal that really has none.", "With a U, an order of the d orbitals can distort a crystal far more than it really does."], "structure": {"cell": {"a": 3.455, "b": 10.867, "c": 7.762, "beta": 102.8}, "sites": [["Ba", "2a", 0.1114, 0, 0.2306], ["Ba", "2a", 0.1374, 0.3656, 0.2706], ["Co", "2a", 0.4319, 0.2361, 0.896], ["In", "2a", 0.2123, 0.6589, 0.4162], ["O", "2a", 0.0563, 0.6568, 0.111], ["O", "2a", 0.2873, 0.0305, 0.583], ["O", "2a", 0.3266, 0.2898, 0.6458], ["O", "2a", 0.3484, 0.6785, 0.6932], ["O", "2a", 0.4927, 0.8819, 0.0026]], "relaxed_in": "r²SCAN+U (U = 2.3 eV on Co)", "starting_structure": "a calculated one from the Alexandria database"}, "values": {"conductivity_W_per_m_K": 2.6, "conductivity_by_axis_W_per_m_K": {"a": 4.3, "b": 2.0, "c": 1.7}, "principal_conductivities_W_per_m_K": [1.6, 2.0, 4.3], "isotopically_pure_conductivity_W_per_m_K": 2.6, "conductivity_in_100_nm_grains_W_per_m_K": 2.0, "conductivity_by_axis_within_one_100_nm_grain_W_per_m_K": {"a": 3.5, "b": 1.5, "c": 1.3}, "frequency_below_which_heat_is_carried_in_100_nm_grains_cm-1": {"50%": 58, "90%": 158}, "percent_of_heat_by_the_lowest_three_branches_in_100_nm_grains": 48, "lattice_thermal_diffusivity_mm2_per_s": 1.2, "isochoric_heat_capacity_MJ_per_m3_K": 2.23, "heat_carriers": {"median_free_path_nm": 20, "median_speed_km_per_s": 2.2, "median_lifetime_ps": 9.1, "percent_of_heat_capacity_that_carries_half_the_heat": 0.88}, "heat_carriers_along_the_best_direction": {"median_speed_km_per_s": 1.7, "median_lifetime_ps": 5.4, "percent_of_heat_capacity_that_carries_half_the_heat": 1.5}, "heat_carriers_along_the_worst_direction": {"median_speed_km_per_s": 1.6, "median_lifetime_ps": 16, "percent_of_heat_capacity_that_carries_half_the_heat": 0.18}, "frequency_below_which_heat_is_carried_cm-1": {"50%": 46, "90%": 137}, "percent_of_heat_by_frequency_cm-1": {"0 to 20": 8, "20 to 40": 34, "40 to 60": 20, "60 to 80": 8, "80 to 100": 7, "100 to 120": 7, "120 to 140": 5, "140 to 160": 2, "160 to 180": 2, "180 to 200": 1, "over 200": 5}, "percent_of_heat_by_branch": {"1": 19, "2": 20, "3": 21, "4": 5, "5": 4, "6": 2, "7 to 54": 29}, "modes_that_carry_the_most_heat": [{"branch": 3, "at": "q = (0, 1/5, 0)", "equivalent_wavevectors": 2, "frequency_cm-1": 26, "speed_km_per_s": 4.0, "lifetime_ps": 38, "percent_of_heat": 2.9}, {"branch": 2, "at": "q = (1/13, 0, 0)", "equivalent_wavevectors": 2, "frequency_cm-1": 21, "speed_km_per_s": 2.7, "lifetime_ps": 55, "percent_of_heat": 2.4}, {"branch": 3, "at": "q = (0, 1/5, 1/7)", "equivalent_wavevectors": 4, "frequency_cm-1": 38, "speed_km_per_s": 3.9, "lifetime_ps": 18, "percent_of_heat": 2.3}, {"branch": 3, "at": "q = (1/13, 0, 0)", "equivalent_wavevectors": 2, "frequency_cm-1": 39, "speed_km_per_s": 4.9, "lifetime_ps": 15, "percent_of_heat": 2.1}, {"branch": 3, "at": "q = (0, 0, 1/7)", "equivalent_wavevectors": 2, "frequency_cm-1": 24, "speed_km_per_s": 3.6, "lifetime_ps": 34, "percent_of_heat": 2.1}, {"branch": 3, "at": "q = (1/13, 0, −1/7)", "equivalent_wavevectors": 2, "frequency_cm-1": 44, "speed_km_per_s": 4.8, "lifetime_ps": 16, "percent_of_heat": 2.0}, {"branch": 1, "at": "q = (0, 0, 1/7)", "equivalent_wavevectors": 2, "frequency_cm-1": 14, "speed_km_per_s": 2.5, "lifetime_ps": 68, "percent_of_heat": 2.0}, {"branch": 3, "at": "q = (1/13, 1/5, 0)", "equivalent_wavevectors": 4, "frequency_cm-1": 46, "speed_km_per_s": 4.4, "lifetime_ps": 11, "percent_of_heat": 1.9}], "heat_capacity_weighted_anharmonic_linewidth_percent_of_frequency": 3.7, "cubic_forces_at_classical_thermal_displacements_percent_of_harmonic": 21, "four_phonon_percent_of_heat_carrying_phonons_scattering": 5, "tunnelling_percent_of_conductivity": 12}, "ground_state": {"method": "r²SCAN+U", "program": "dft", "energy_above_hull_meV_per_atom": 95, "magnetic_order": "antiferromagnetic"}, "notes_on_the_results": {"notes": ["The direction of the lowest principal value lies 1° from the normal to a and b.", "The conductivity would be 5% higher without four-phonon scattering, and 3% lower in the relaxation-time approximation.", "Our own correction for the longest sound waves, which phono3py's mesh samples poorly, gives 13% of the conductivity.", "The grains' walls are taken to scatter every phonon. The conductivity in grains includes 0.31 W/(m K) of tunnelling, which was calculated again with the walls' scattering added to the modes' widths. The values by axis within one grain include tunnelling.", "Tunnelling isn't calculated again for the mean values without four-phonon scattering and with one isotope of each element, but is held at 0.31 W/(m K).", "By the fitted force constants, the lowest optical mode at Γ is 63 cm⁻¹, with 46% of its kinetic energy on Ba (25% on Ba1 and 21% on Ba2), 32% on In, 12% on Co and 10% on O; and the lowest mode of the waves that double the cell, at q = (0, 0, 1/2), is 20 cm⁻¹, with 52% of its kinetic energy on Ba (32% on Ba2 and 20% on Ba1), 28% on In and 12% on O. Under 40 cm⁻¹ the fit can be off by tens of cm⁻¹, and can hide a weak instability. A mode can be low because its atoms are heavy, so these shares needn't show which atom is held most loosely.", "A separate calculation of its harmonic spectrum, by frozen waves, found no imaginary mode at its own wavevectors.", "The remaining notes are on the crystal's structure and ground state.", "The crystal's relaxation began in space group Cmc2_1 with 18 atoms in the primitive cell, and didn't keep that symmetry.", "The crystal lies 95 meV per atom above another structure of this formula, one from our own calculations in space group Imma."]}, "run_times": {"this_property": ["Drawing of randomly displaced supercells: 3 s on 4 vCPUs (Intel Xeon).", "r²SCAN+U single point, 74 runs (spin-polarised): from 43 s (108 atoms, 2 k-points) to 9.9 min (180 atoms, 6 k-points) on 16 vCPUs, summing to 3.3 h.", "PBEsol+U single point, 2 runs (36 atoms, 20 k-points, spin-polarised): 68 s to 1.9 min each on 4 vCPUs (Intel Xeon).", "PBEsol+U single point (36 atoms, 72 k-points, spin-polarised): 75 s on 16 vCPUs (Intel Xeon).", "PBEsol+U search for the lowest filling of the orbitals (36 atoms, 6 k-points, spin-polarised, light settings): 2.8 min on 4 vCPUs (Intel Xeon).", "PBEsol+U relaxation (36 atoms, 20 k-points, spin-polarised, 8 steps): 45 s on 16 vCPUs (Intel Xeon).", "PBEsol+U single point with band energies, 2 runs (36 atoms, 72 k-points, spin-polarised): 60 s (bands at 17 k-points) and 2.9 min (bands at 69 k-points) on 16 vCPUs (Intel Xeon).", "PBEsol+U DFPT permittivity and Born charges with their ground state (36 atoms, 36 k-points, further k-points of its own for the field's response, spin-polarised): 10 min on 16 vCPUs (Intel Xeon).", "phono3py and FourPhonon, phonon Boltzmann transport with three-phonon scattering and randomly sampled four-phonon processes, after a fit of force constants to given forces (18 atoms, 455 three-phonon q-points): 11 min on 16 vCPUs (Intel Xeon).", "Together these used 60 vCPU-hours."]}}